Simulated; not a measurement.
{"property": "migration barrier of a dopant or an impurity", "host": "La2O3", "host_structure": "hexagonal", "guest": "Ge", "defect": "interstitial Ge", "charge": 0, "unpaired_electrons": 0, "choice_of_charge": "A rough first look in r²SCAN tried the charges +4, +2 and 0. This one was taken as the lowest of those over part of the gap. It needn't be the stable one at a given Fermi level.", "definition": "The highest point of the lowest path that was found on which the guest can travel without end in at least one direction, counted from the defect's lowest form (a form is a relaxed local minimum), at a fixed charge and spin. As for diffusion in equilibrium, the path needn't pass through that form, though a guest that starts there has to get out of it first. The guest may take a host atom's site while that atom stays beside it (within 3.3 Å for the lowest form, unless the path has a lower one, and about 4.7 Å on the way, or 0.3 Å more in the larger cell). It leaves out the energy to form the defect, and any trapping at others.", "method": "Plane-wave PAW DFT in our DFT code, on the host's r²SCAN lattice, with the supercell fixed and all atoms free. Forms were relaxed from many starts and joined by climbing-image elastic bands, in r²SCAN at 420 eV, in 90 sites with one mean-value k-point. The search then went on from its low forms and hops in 240 sites with the Γ point. In all it took 190 relaxations and 162 bands in r²SCAN. r²SCAN's barrier is from single points on the deciding structures, at 520 eV with one mean-value k-point. HSE06's adds to each of those the change from r²SCAN to HSE06 in the 90-site cell, where both relaxed the forms and the bands. HSE06 had no search of its own. The barrier has no spin polarisation. Single points at 420 eV, with the searches' k-points, then tested the lowest form and the highest saddle against r²SCAN's triplet and, if that lay under 2.5 eV above, against a start with opposite spins. Warnings about magnetism can come from those. There is no zero-point, thermal, spin–orbit or added dispersion term.", "known_errors": "Against measured barriers of interstitials, r²SCAN missed 13 in covalent semiconductors, mostly silicon, by 0.11 eV on average (at worst 0.75 too low); 5 of H, Li and He in TiO₂, SnO₂ and In₂O₃ by 0.42 eV on average (at worst 1.15 too low); and 10 loosely measured ones, most in nitrides, by 0.43 eV on average (at worst 1.15 too low). HSE06 did about as well. None was of a halogen or in HfO₂, ZrO₂ or Al₂O₃, and a measured barrier can include trapping or be along a harder direction. The search can miss a lower form or path. A second one, with other random starts and twice the effort, moved 3 of 97 barriers by over 0.1 eV. VASP, on the same structures, came within 0.02 eV of 18 r²SCAN barriers of closed-shell defects in hosts with a gap, on average, and 0.11 at worst.", "doubts": ["Some of these results are doubtful; see the notes after them."], "migration_barrier_eV": {"r2SCAN": 0.94, "HSE06": 0.85}, "r2SCAN_barrier_is_for_travel": "within the (0 0 1) plane", "directions": {"about": "These are r²SCAN's as relaxed, and those by extent count from form A. Directions and planes are in the conventional cell, and stand for their equivalents, which together may span more dimensions than one path does. All but the lowest had a lighter search, and so are upper bounds.", "r2SCAN_barriers_by_extent_of_travel_eV": {"within the (0 0 1) plane": 0.94, "in all three dimensions": 1.48}}, "path": {"about": "Structures and energies here are r²SCAN's as relaxed, before the final single points, and energies count from form A. A letter stands for all of a form's copies by symmetry, and a hop may be taken either way. Up to five of the lowest forms are listed, with those on the path. Other atoms than those named may lie well off their sites.", "forms": {"A": {"r2SCAN_energy_eV": 0.0, "is": "Ge between the sites. Nearest to the guest are 2 O at 1.91 to 1.95 Å."}, "B": {"r2SCAN_energy_eV": 0.1, "is": "Ge between the sites. Nearest to the guest are 2 O at 1.98 to 1.99 Å."}, "C": {"r2SCAN_energy_eV": 0.14, "is": "Ge between the sites. Nearest to the guest are 2 O at 1.92 Å."}, "D": {"r2SCAN_energy_eV": 0.72, "is": "Ge between the sites. Nearest to the guest are 2 O at 1.90 to 1.96 Å."}, "E": {"r2SCAN_energy_eV": 0.87, "is": "Ge between the sites. Nearest to the guest are 2 O at 1.92 to 1.95 Å."}}, "hops": [{"hop": 1, "between": ["D", "D"], "largest_moves": "Ge by 1.1 Å", "r2SCAN_energies_along_it_eV": [0.72, 0.8, 0.85, 0.8, 0.72]}, {"hop": 2, "between": ["D", "D"], "largest_moves": "Ge by 1.3 Å", "r2SCAN_energies_along_it_eV": [0.72, 0.77, 0.94, 0.77, 0.72], "is_the_highest": true}, {"hop": 3, "between": ["D", "D"], "largest_moves": "Ge by 0.7 Å", "r2SCAN_energies_along_it_eV": [0.72, 0.76, 0.86, 0.76, 0.72]}], "a_sequence_of_hops_that_repeats": [1, 2, 3], "at_the_highest_saddle": "Nearest to the guest are 1 O at 1.94 Å and 2 O at 2.37 Å.", "r2SCAN_top_of_the_lowest_path_found_that_passes_through_A_as_relaxed_eV": 1.22}, "r2SCAN_as_relaxed_by_sites_in_the_supercell_eV": {"90": 1.0, "240": 0.94, "90, for the larger cell's form and saddle": 0.97}, "structures": {"about": "The cells are the host's r²SCAN ones. The atoms are those within 4.5 Å of the guest, in Å from it, as r²SCAN relaxed them. The saddle needn't lie beside the lowest form.", "space_group": "P-3m1 (164)", "conventional_cell_ang": [[3.936, 0.0, 0.0], [-1.968, 3.408, 0.0], [0.0, 0.0, 6.124]], "supercell_ang": [[15.743, 0.0, 0.0], [-7.872, 13.634, 0.0], [0.0, 0.0, 18.372]], "lowest_form": ["Ge 0.00 0.00 0.00", "O 0.34 -1.75 -0.70", "O -1.71 -0.64 0.70", "La 0.20 -1.98 1.92", "La -2.01 -0.57 -1.84", "O 2.18 1.54 -0.90", "O -2.03 1.78 -1.01", "O 0.10 2.81 0.87", "La 2.18 -0.61 -1.93", "La -1.92 1.74 1.56", "La 2.06 1.63 1.59", "La 0.09 2.69 -1.56", "O 2.24 -0.70 2.06", "O -0.13 0.70 3.25", "O 0.12 0.55 -3.29", "O 0.09 -4.10 0.92", "La 0.11 -3.98 -1.51", "O -3.83 -1.74 -0.96", "O 3.93 -1.68 -0.83", "La -3.75 -1.73 1.48"], "highest_saddle": ["Ge 0.00 0.00 0.00", "O 0.00 0.52 1.87", "O -2.35 -0.03 -0.27", "O 2.35 -0.03 -0.27", "La 0.00 -2.02 1.78", "La 0.00 1.52 -2.30", "O 0.00 -0.94 -2.59", "La -2.00 2.11 1.16", "La 2.00 2.11 1.16", "La 1.91 -2.23 -1.78", "La -1.91 -2.23 -1.78", "O 0.00 3.48 -0.51", "O 0.00 -3.61 -0.18", "O -2.19 -2.53 2.06", "O 2.19 -2.53 2.06", "O 2.10 2.31 -2.66", "O -2.10 2.31 -2.66", "La -3.97 -1.23 1.26", "La 3.97 -1.23 1.26", "O 0.00 -1.46 4.12", "La 0.00 0.91 4.34", "La -3.96 1.06 -1.85", "La 3.96 1.06 -1.85"]}, "notes_on_the_results": {"doubts": ["The lowest form's or the saddle's largest moves, in the smaller cell and then in HSE06, add up to over 0.8 Å, so HSE06's value is less sure."]}, "warnings_in_any_run_including_those_set_aside": {"cutoff_below_recommended": "The cutoff of 420 eV is below the recommended 500 eV.", "neb_end_point": "The first end point is at least 0.053 eV higher than another geometry on the same side of the energy maximum, so the barrier from this end point is underestimated.", "barrier_in_doubt": "The barrier may be inaccurate.", "lost_moment": "An atom or the cell lost its initial magnetic moment."}, "run_times": ["a first look at one charge, with several r²SCAN relaxations side by side, in our DFT code (91 atoms): 335 s on 16 vCPUs (AMD EPYC).", "a stretch of the search, which is many r²SCAN relaxations and elastic bands, in our DFT code, 8 runs (91 to 241 atoms): 1,491 to 7,863 s each on 16 vCPUs (AMD EPYC).", "r²SCAN single point, in our DFT code, 2 runs (91 atoms): 34 to 41 s each on 16 vCPUs (AMD EPYC).", "r²SCAN single point, at the higher cutoff and on the finer mesh, in our DFT code, 6 runs (241 atoms): 110 to 177 s each on 16 vCPUs (AMD EPYC).", "relaxations in r²SCAN and then in HSE06, in our DFT code, 3 runs (91 atoms): 130 to 177 s each on 16 vCPUs (AMD EPYC).", "elastic bands in r²SCAN and then in HSE06, with their ends' relaxations, in our DFT code, 3 runs (91 atoms): 471 to 954 s each on 16 vCPUs (AMD EPYC).", "HSE06 single point, in our DFT code (91 atoms): 109 s on 16 vCPUs (AMD EPYC).", "r²SCAN single points that test a closed shell against spin-polarised states, in our DFT code (241 atoms): 709 s on 16 vCPUs (AMD EPYC).", "r²SCAN and HSE06 single points that test a closed shell against spin-polarised states, in our DFT code, 2 runs (91 atoms): 631 to 665 s each on 16 vCPUs (AMD EPYC)."]}